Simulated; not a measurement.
{"formula": "CaMnP2O7", "space_group": "P2_1/c", "property": "refractive index and optical absorption", "method": {"name": "r²SCAN+U by independent particles, moved to HSE06's gap, without excitons, local fields, phonons or spin–orbit coupling", "program": "dft", "known_error": "We have no test on magnets, and in our tests on 54 other crystals with direct gaps over 1.2 eV, it missed the refractive index measured below the gap by 3% on average."}, "notes": ["In a magnet one shift for all transitions is crude, and those within an ion's own shell, which colour many such crystals, are missing.", "The onsets share the error of HSE06's gap. We have no test on such salts of divalent manganese, and in our tests on ten ionic halides without moments, to which it gave 4 to 6 eV, HSE06 was 1.1 to 2.6 eV narrower than the measured band gap.", "The remaining notes are on the crystal's structure and ground state.", "In our tests on oxides of divalent Mn or Ni, the gap in r²SCAN with a U was mostly too narrow, by up to 1.8 eV.", "r²SCAN+U can choose the wrong magnetic order, or give one to a crystal that really has none."], "caution": "The crystal's structure or ground state is in some doubt; see the notes after the results.", "structure": {"cell": {"a": 7.376, "b": 8.848, "c": 9.165, "beta": 116.4}, "sites": [["Ca", "4e", 0.2397, 0.0552, 0.3835], ["Mn", "4e", 0.2615, 0.0608, 0.8776], ["P", "4e", 0.0326, 0.7503, 0.9693], ["P", "4e", 0.4616, 0.7378, 0.2718], ["O", "4e", 0.0125, 0.1078, 0.6349], ["O", "4e", 0.0487, 0.6083, 0.3818], ["O", "4e", 0.11, 0.2328, 0.9531], ["O", "4e", 0.25, 0.7108, 0.1148], ["O", "4e", 0.3853, 0.2443, 0.2967], ["O", "4e", 0.4567, 0.6178, 0.8596], ["O", "4e", 0.4839, 0.5974, 0.3758]], "relaxed_in": "r²SCAN+U (U = 1.7 eV on Mn)", "starting_structure": "a calculated one from the Materials Project"}, "values": {"refractive_index_at_long_wavelengths": 1.65, "electronic_permittivity": 2.74, "refractive_index_at_589_nm": 1.67, "refractive_index_at_589_nm_by_polarisation": {"nearly perpendicular to the ab plane": 1.65, "at 5° from a": 1.67, "along b": 1.68}, "birefringence_at_long_wavelengths": 0.024, "birefringence_at_589_nm": 0.025, "abbe_number": 71, "onset_of_direct_absorption_at_1_per_μm_eV": 6.49, "onset_above_band_gap_eV": 0.77, "onset_of_direct_absorption_at_10_per_μm_eV": 7.94, "direct_absorption_at_589_nm_per_μm": 0, "efficiency_of_an_ideal_solar_cell_0.5_μm_thick_by_direct_absorption_percent": 0.0}, "ground_state": {"method": "r²SCAN+U", "program": "dft", "energy_above_hull_meV_per_atom": 18, "magnetic_order": "antiferromagnetic"}, "notes_on_the_results": {"notes": ["Every transition is moved up by 1.07 eV, which makes the least direct gap 5.76 eV, as in HSE06. The band gap in HSE06 is 5.72 eV, and without phonons nothing is absorbed between the two.", "The transition across r²SCAN+U's least direct gap, at Γ, is forbidden or nearly so: its Kane energy 2|p|²/m is under 0.01 eV. The first transition at that point whose mean Kane energy is 1 eV or more lies 2.56 eV higher.", "Direct absorption that is under 1 per μm, but can still matter in a thick piece, begins at the least direct gap of 5.76 eV.", "Some polarisation reaches 1 per μm at 6.47 eV, and at 6.64 eV all of them do, a spread of 0.17 eV. The first polarisation lies along c and the last at 39° from a, 78° apart. In between, the strongest absorption falls back to 1.7 per μm, at 6.60 eV.", "Up to 13 eV, the mean ε₂, smoothed by 0.1 eV, has a peak of 3.5 at 11.7 eV.", "The remaining notes are on the crystal's structure and ground state.", "The crystal lies 18 meV per atom above another structure of this formula, a measured one (COD 4030862) in space group P-1."]}, "run_times": {"this_property": ["HSE06 single point with band energies (44 atoms, 12 k-points, bands at 6 k-points, spin-polarised): 1.8 min on 16 vCPUs (Intel Xeon).", "r²SCAN+U single point with independent-particle optics (44 atoms, 72 k-points, 36-point k-mesh for the optics, 314 bands, k·p interpolation between the k-points, spin-polarised): 97 s on 16 vCPUs (AMD EPYC).", "r²SCAN+U single point with independent-particle optics (44 atoms, 72 k-points, 1 k-point for the optics, 118 empty bands, spin-polarised): 3.6 min on 16 vCPUs (Intel Xeon).", "Together these used 1.9 vCPU-hours."]}}